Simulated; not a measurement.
{"formula": "SrLaGaO4", "space_group": "I4mm", "property": "point defect", "of": {"defect": "Ga on La's site"}, "method": {"name": "r²SCAN supercell at one k-point, searched from several starting structures in PBEsol, relaxed in VASP, given its energies by single points in our DFT code, corrected for its size, and set against HSE06's band edges", "program": "VASP 6.6.1 for the supercells' structures, with our DFT code for their energies, our DFT code for the band edges and the permittivity, and pydefect 0.10.1 for the correction", "known_error": "This sort of defect wasn't checked systematically, but donors' levels deeper than 0.1 eV were 0.4 eV from measured ones on average, and anion vacancies' 0.6 eV, and localised holes were up to 0.8 eV too deep; formation energies were 0.5 eV off for Schottky and Frenkel pairs, nearly all in halides, and a like calculation of neutral oxygen vacancies was 0.8 eV off. All those tests but the oxygen vacancies' had VASP's energies for the supercells, and not our DFT code's. The cells weren't relaxed again in our DFT code, which would usually change the energies only slightly. A capture's relaxation and emission peak are more sensitive to that."}, "notes": ["Charges from +2 to −2 were calculated, in a supercell of 63 atoms whose images lie 10.3 Å apart. There, at one mean-value k-point, away from Γ, VASP relaxed 17 defect structures with PBEsol, and then, with r²SCAN, the best at each charge that the defect held. A relaxation stops, often at its first step in the second functional, once it is predicted to gain under 4 meV more in the first or 8 meV in the second, and that gain is counted. One that runs out of steps may have up to 50 meV left. The size correction (after Kumagai and Oba) uses a static permittivity of 21 to 29 by axis.", "An electron that might trap itself beside it wasn't sought. Only the nearest neighbours are listed, so longer bonds may be left out. HSE06 often makes so wide a gap too narrow, by a few tenths of an eV or, in the widest, by over 2 eV, so levels may lie further from one edge or both than is given, and one just inside the true gap may be missed. The edges' error also passes into the formation energies of charged states, and of those with a shallow or localised carrier.", "The remaining notes are on the crystal's structure and ground state.", "The gap in r²SCAN is typically 20 to 30% too narrow, by our tests."], "caution": "Some of these results are doubtful; see the notes after them.", "structure": {"cell": {"a": 3.849, "c": 12.575}, "sites": [["Sr", "2a", 0, 0, 0], ["La", "2a", 0, 0, 0.2836], ["Ga", "2a", 0, 0, 0.6353], ["O", "2a", 0, 0, 0.4739], ["O", "2a", 0, 0, 0.8068], ["O", "4b", 0, 0.5, 0.147]], "relaxed_in": "r²SCAN", "starting_structure": "a calculated one from the Materials Project"}, "values": {"host_band_gap_eV": 4.79, "stable_charges": [1, 0, -2], "transition_levels": [{"charges": "+1/0", "above_valence_band_eV": 0.88, "below_conduction_band_eV": 3.9, "kind": "hole localised at the defect"}, {"charges": "0/-2", "above_valence_band_eV": 3.69, "below_conduction_band_eV": 1.1}], "formation_energy_with_fermi_level_at_valence_band_top_eV": {"+1": 1.24, "0": 2.12, "-2": 9.5}, "formation_energy_with_fermi_level_in_mid_gap_eV": 2.12, "growth_for_these_energies": {"favours_the_defect": "most", "chemical_potentials_from_elements_at_0_K_eV": {"Ga": -0.03, "La": -3.61}, "in_equilibrium_with": ["solid La₃GaO₆ from the Materials Project", "solid Sr₃Ga₄O₉ from the Materials Project"]}, "opposite_growth": {"chemical_potentials_from_elements_at_0_K_eV": {"Ga": -4.13, "La": -7.56}, "in_equilibrium_with": ["solid La₃GaO₆ from the Materials Project", "solid SrO from the Materials Project"], "adds_to_formation_energy_eV": 0.15}, "unpaired_electrons": {"+1": 1, "0": 0, "-2": 0}, "capture_of_a_carrier": {"charge_before": 1, "captures": "electron", "zero_phonon_line_eV": 3.9, "relaxation_energy_eV": 1.09, "mean_phonon_energy_meV": 42, "huang_rhys_factor": 25.9, "classical_barrier_to_nonradiative_capture_eV": 1.82, "emission_peak_if_radiative_eV": 2.81, "emission_width_at_300_K_eV": 0.61}}, "ground_state": {"method": "r²SCAN", "program": "our DFT code", "energy_above_hull_meV_per_atom": 0, "magnetic_order": "none"}, "notes_on_the_results": {"notes": ["Aligned by the mean electrostatic potential, HSE06's valence-band top lies 0.75 eV below r²SCAN's, and its conduction-band bottom 0.28 eV above r²SCAN's, whose gap is 3.76 eV with the supercell's settings. Unless it is said below, a deep level stays put while those edges move, so its depth changes by that edge's shift.", "The formation energies and levels are from single points in our DFT code with r²SCAN, at the same k-point, on the structures that VASP relaxed: the perfect cell's and the defect's at charges of +2, 0, −1 and −2, and also as the trapped hole distorts it. The elements' energies are our DFT code's too, as the chemical potentials are. The structures, the spins, the orbitals that decide which states count and the relaxation that follows a capture are VASP's. So are r²SCAN's own gap and band edges above, and the energy by which the perfect crystal traps a carrier, which therefore compares only roughly with the energies here.", "At the level (+1/0) the hole is localised on a single O (one with 1 Ga and 4 Sr neighbours). Its energy is taken from the orbital that it empties, in the distorted cell with that orbital filled, since r²SCAN would spread it out, and moves with the valence-band top from r²SCAN to HSE06. The level (0/−2) takes more than one electron at once (negative U), and there the charge −1 lies 1.12 eV higher.", "At a charge of 0, it has 5 O at 1.83 to 2.07 Å, where La had 9 O at 2.39 to 2.74 Å (of which 4 O are now 3.20 Å away), and lies 0.4 Å off the site, and one O atom has moved 0.9 Å towards the defect's site. At a charge of −2, it has 1 O at 2.09 Å, where La had 9 O at 2.39 to 2.74 Å (of which 8 O are now 2.94 to 2.99 Å away), and lies 0.4 Å off the site. At a charge of +1 the defect has the localised hole. 79% of its orbital is on one O, with 6% on another O nearby. The first O's bond to Ga, of 1.83 Å, lengthens by 0.03 Å, and its 4 bonds to Sr, of 2.94 Å, lengthen by between 0.17 and 0.22 Å. The O moves 0.19 Å relative to those neighbours.", "At a charge of +1 the defect can capture an electron from the conduction-band bottom, which frees 3.90 eV. The atoms then move, by 3.2 amu^½ Å in mass-weighted distance, and give 1.09 eV to phonons, so the emission peaks at 2.81 eV. Of that relaxation, 0.43 eV is the correction for the cell's size, mostly for the ions' polarisation beyond it. The motion and its forces are only those within the cell. By the forces that set off that motion, the phonons' mean energy is 42 meV, and so the Huang–Rhys factor is 26. That makes the band 0.50 eV wide at half its height in the cold, and 0.61 eV at 300 K. The two states' parabolas cross 1.8 eV up, which is the classical barrier to capture without light. Any error in HSE06's gap passes into these energies. Stiff modes rule the phonons' mean energy, so the Huang–Rhys factor is a lower bound. In our tests in GaN, this method's emission peaks were 0.15 to 0.9 eV too low.", "Much of the conduction-band bottom lies on La, whose 4f levels r²SCAN misplaces, so the defect's levels are less sure than usual.", "By this method a hole also traps itself in the perfect crystal, by 0.59 eV, so no more than the rest of its depth binds it to the defect.", "With the Fermi level at the valence-band top, the formation energy is 2.41 eV at a charge of +2 and 6.93 eV at −1. By these runs those charges are never stable, and in a larger cell the defect may not keep +2.", "O₂ is taken as no richer than at 1000 K and 1 bar, and all else is at 0 K. With the Fermi level less than 0.04 eV below the conduction-band bottom its energy is below zero, so it would form until it had pushed the Fermi level back."]}, "run_times": {"this_property": ["Our DFT code, r²SCAN single point (7 atoms, 100 k-points): 5 s on 4 vCPUs (Intel Xeon).", "Our DFT code, HSE06 single point with band energies (7 atoms, 75 k-points, bands at 4 k-points): 23 s on 16 vCPUs (Intel Xeon).", "Our DFT code, r²SCAN single point with band energies (7 atoms, 243 k-points, bands at 4 k-points): 5 s on 4 vCPUs (Intel Xeon).", "Our DFT code, r²SCAN DFPT Γ-point phonons, permittivity and Born charges with their ground state (7 atoms, 100 k-points, further k-points of its own for the field's response): 29 s on 4 vCPUs (AMD EPYC).", "pydefect, finite-size charge corrections, 23 runs: 2 to 4 s each on 4 vCPUs, summing to 57 s.", "Our DFT code, r²SCAN single point, 6 runs (63 atoms, 1 k-point): from 35 s to 2.2 min (spin-polarised, charged cell) on 4 vCPUs (Intel Xeon), summing to 7.4 min.", "Our DFT code, r²SCAN single point with band energies (7 atoms, 243 k-points, bands at 19 k-points): 24 s on 4 vCPUs (Intel Xeon).", "Its runs, timed or not, include those on the perfect crystal, and any on an element, but not those behind its hull of competing phases."]}}